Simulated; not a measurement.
{"formula": "BaCrThN4", "space_group": "P2_1/m", "property": "band gap under pressure", "method": {"name": "r²SCAN, from cells of slightly less and more volume with the shape and atoms relaxed, at 0 K", "program": "dft", "known_error": "In our tests of r²SCAN on nine mostly stiff crystals without moments, the gap's dE/d ln V was on average 1.0 eV from the measured one and its dE/dP 7 meV per GPa, though a soft crystal's error per GPa can be many times that."}, "notes": ["The slopes leave out spin–orbit coupling, which can change them.", "The remaining notes are on the crystal's structure and ground state.", "The gap in r²SCAN is typically 20 to 30% too narrow, by our tests."], "caution": "Some of these results are doubtful; see the notes after them.", "values": {"gap_slope_with_pressure_meV_per_GPa": 10.9, "gap_slope_with_log_volume_eV": -0.78, "least_direct_gap_slope_with_log_volume_eV": -1.44, "hydrostatic_bulk_modulus_GPa": 71.6}, "structure": {"cell": {"a": 5.927, "b": 5.608, "c": 7.482, "beta": 106.68}, "sites": [["Ba", "2e", 0.2208, 0.25, 0.425], ["Cr", "2e", 0.7283, 0.25, 0.8245], ["Th", "2e", 0.2674, 0.25, 0.9429], ["N", "2e", 0.9105, 0.25, 0.0471], ["N", "2e", 0.9141, 0.25, 0.6827], ["N", "4f", 0.4583, 0.5088, 0.2022]], "relaxed_in": "r²SCAN", "starting_structure": "a calculated one from the Alexandria database"}, "ground_state": {"method": "r²SCAN", "program": "dft", "energy_above_hull_meV_per_atom": 6, "band_gap_eV": 1.95, "band_gap_with_spin_orbit_eV": 1.93, "magnetic_order": "none"}, "notes_on_the_results": {"notes": ["With 2% less and more volume (steps of 0.02 in ln V), and the shape and atoms relaxed, the pressure changes by +1.54 and −1.33 GPa, which is a bulk modulus of 71.6 GPa. Each 1% of volume changes a by 0.25%, b by 0.38% and c by 0.30%, and the angles too.", "The r²SCAN gap changes by +15 meV when squeezed and by −16 meV when stretched, so dE/d ln V is −0.78 eV and dE/dP is 10.9 meV per GPa.", "The least direct gap changes by +28 meV when squeezed and by −30 meV when stretched, so its dE/d ln V is −1.44 eV and its dE/dP is 20.1 meV per GPa.", "A slope of under 1 eV in the volume is within the method's error, so even its sign is unsure."]}, "run_times": {"this_property": ["r²SCAN relaxation in a fixed cell, 7 runs (14 atoms, 160 k-points): from 13 s (1 step) to 37 s (6 steps) on 16 vCPUs (Intel Xeon), summing to 2.7 min.", "r²SCAN single point with band energies, 3 runs (14 atoms, 36 k-points): from 21 s (bands at 49 k-points) to 34 s (bands at 55 k-points) on 4 vCPUs (Intel Xeon), summing to 79 s.", "Together these used 48 vCPU-minutes."]}}